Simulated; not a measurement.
{"formula": "FrRaBi", "space_group": "Pnma", "property": "relaxed structure and formation energy", "method": {"name": "r²SCAN+rVV10", "program": "dft", "known_error": "On compounds with a large volume per atom in our tests, it missed measured formation enthalpies by 0.06 eV per atom and volumes by 1.7% on average."}, "notes": ["The values with spin–orbit coupling rest on a further run, with no atom moved. All the others leave it out.", "The hull is built from a list of measured and predicted phases of these elements, in the same method. Most of those were relaxed by a learned potential and then loosely by DFT, which in a few left the potential's cell as it was.", "Our list of phases has no other structure of this formula, so none was compared.", "Nearly all the compounds of Fr and Ra from which the hull is built are copies of like elements' compounds, so a missing competing phase is likelier than usual.", "Its two gaps alone don't show whether spin–orbit coupling has inverted the bands.", "Without spin–orbit coupling, the gap in r²SCAN+rVV10 of a compound of Pb, Bi or Po can be far wider than the real one, as it is in PbTe and Bi₂Te₃.", "With spin–orbit coupling a gap in r²SCAN+rVV10 is usually too narrow, unless the bands are inverted, so it needn't be nearer the real one than the gap without."], "caution": "Some of these results are doubtful; see the notes after them.", "structure": {"cell": {"a": 9.955, "b": 6.026, "c": 10.568}, "sites": [["Fr", "4c", 0.0112, 0.25, 0.1743], ["Ra", "4c", 0.1535, 0.25, 0.5832], ["Bi", "4c", 0.2897, 0.25, 0.8991]], "relaxed_in": "r²SCAN+rVV10", "before_relaxation": {"source": "a guess, made by putting other elements into another crystal's structure, with its cell estimated from like compounds, by learned potentials and a fit to DFT's volumes", "space_group": "Pnma", "cell": {"a": 10.287, "b": 6.087, "c": 10.672}, "sites": [["Fr", "4c", 0.0152, 0.25, 0.1791], ["Ra", "4c", 0.1555, 0.25, 0.595], ["Bi", "4c", 0.2958, 0.25, 0.9083]]}}, "values": {"formation_energy_eV_per_atom": -0.826, "energy_above_hull_meV_per_atom": 0, "band_gap_eV": 0.53, "gap_is_direct": true, "least_direct_gap_eV": 0.53, "density_g_per_cm3": 6.89, "volume_Å3_per_atom": 52.83, "magnetic_order": "none", "formation_energy_with_spin_orbit_eV_per_atom": -0.83, "band_gap_with_spin_orbit_eV": 0.34, "least_direct_gap_with_spin_orbit_eV": 0.34, "dimensions_of_bonding": 3, "is_polar": false, "nearest_neighbours_Å": {"Ra–Bi": 3.6, "Fr–Bi": 4.02}, "neighbours": {"Fr": "5 Bi (1 at 4.02 and 4 at 4.32 Å), 6 Ra at 4.28 to 4.60 Å and 2 Fr at 4.77 Å [1 more Bi at 5.02 Å]", "Ra": "4 Bi (1 at 3.60 and 3 at 3.63 Å) and 6 Fr at 4.28 to 4.60 Å", "Bi": "4 Ra (1 at 3.60 and 3 at 3.63 Å) and 5 Fr (1 at 4.02 and 4 at 4.32 Å) [1 more Fr at 5.02 Å]"}, "lowest_mixture_of_other_formulas": [{"formula": "Ra3Bi2", "space_group": "I-42d", "share_of_atoms": 0.556, "formation_energy_eV_per_atom": -1.041, "structure_is_by_analogy": true}, {"formula": "Fr3Bi", "space_group": "Fm-3m", "share_of_atoms": 0.444, "formation_energy_eV_per_atom": -0.462, "structure_is_by_analogy": true}], "energy_above_that_mixture_meV_per_atom": -43}, "notes_on_the_results": {"notes": ["DFT reaches this structure both by itself and after a learned potential has taken the relaxation's first steps. No distortion of lower symmetry was looked for, except any that an order of spins or orbitals brings, so the crystal may be unstable against one.", "With a gap as narrow as this crystal's, r²SCAN+rVV10 can put the wrong valley lowest, as it does in Ge.", "The formation energy is relative to bcc Fr (a calculated form, as the solid has never been made), bcc Ra and rhombohedral Bi.", "The relaxed crystal is itself among the listed phases, one built by analogy with a form of CsBaBi.", "Francium and radium have no stable isotopes, so this crystal is radioactive.", "No moments survive from a start with parallel spins.", "The band gap is direct, at Γ."]}, "run_times": {"relaxation_and_ground_state": ["The learned potential PET-MAD, first guess at the structure, which DFT may not use (12 atoms): 11 s on 4 vCPUs (Intel Xeon).", "r²SCAN+rVV10 single point, 3 runs (12 atoms): from 61 s (24 k-points) to 3.7 min (16 k-points, spin-polarised) on 4 vCPUs (Intel Xeon), summing to 8.1 min.", "r²SCAN+rVV10 relaxation, 3 runs (12 atoms): from 59 s (60 k-points, 2 steps) to 4.2 min (45 k-points, 13 steps) on 16 vCPUs (Intel Xeon), summing to 6.2 min.", "r²SCAN+rVV10 single point with band energies (12 atoms, 54 k-points, bands at 68 k-points): 42 s on 16 vCPUs (Intel Xeon).", "r²SCAN+rVV10 single point with band energies (12 atoms, 54 k-points, bands at 4 k-points): 91 s on 4 vCPUs (Intel Xeon).", "r²SCAN+rVV10+SOC single point with band energies, 2 runs (12 atoms, 24 k-points): 4.3 min (bands at 12 k-points) and 20 min (with a search for the band edges over many further k-points) on 16 vCPUs (Intel Xeon).", "Together these used 8.9 vCPU-hours."]}}